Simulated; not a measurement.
{"formula": "BaSrMgAs2", "space_group": "Cmc2_1", "property": "orbital make-up of the electronic states", "method": {"name": "r²SCAN+rVV10, with Löwdin's projections of the states", "program": "our DFT code", "known_error": "In our tests on 61 crystals, our DFT code and VASP agreed within 0.05 eV on a centre and 1 point on a share nine times in ten, but another choice of orbitals often changes a share by 10 to 60% of itself, and typically moves a centre by 0.1 eV, or by 0.3 for an early metal's d and 0.7 for a metal's p."}, "notes": ["Our DFT code projects the states on free atoms' orbitals, made orthogonal by Löwdin's method, and our own script averages over energy, so counts and shares are approximate.", "A shell's centre is the mean energy of the middle 80% of its filled states, over all its element's atoms, and its marks are the means around their 10% and 90% points. Its count includes its share of the bonds, so a formally empty shell has one too.", "Energies are from the valence-band top, and states are counted down to −17 eV. A shell may have gaps between its marks, so its centre is a mean and needn't be a level. Weight in a distant band can pull a mark far out, and the centre too.", "The shares of the highest filled and the lowest empty state are means over any states that are degenerate with them. Those within 0.3 eV can differ, since a flatter band nearby can outweigh that state.", "The rest of the states lies in shells that aren't named, such as most elements' outer s, or in no orbital, as between the atoms. Most metals' empty p shells aren't projected on, so their neighbours' counts and shares take in part of that weight.", "The empty d shells of Ba and Sr are projected on for the shares, and not for the counts.", "The d shells of Ba and Sr are wide enough to take in part of the neighbours' states, so their weight in the filled states can be too high.", "These states are calculated without spin–orbit coupling, which would split Ba 5p.", "The remaining notes are on the crystal's structure and ground state.", "The gap in r²SCAN+rVV10 is typically 20 to 30% too narrow, by our tests."], "structure": {"cell": {"a": 4.53, "b": 17.522, "c": 7.593}, "sites": [["Ba", "4a", 0, 0.2026, 0], ["Sr", "4a", 0, 0.0322, 0.3169], ["Mg", "4a", 0, 0.4079, 0.1643], ["As", "4a", 0, 0.1644, 0.5801], ["As", "4a", 0, 0.4435, 0.522]], "relaxed_in": "r²SCAN+rVV10", "starting_structure": "a calculated one, made by putting other elements into a structure from the Materials Project or the Crystallography Open Database and relaxing it with the learned potential PET-OMat"}, "values": {"filled_shells": {"Ba 5p": {"electrons_per_atom": 6.0, "centre_eV": -13.19, "lower_mark_eV": -13.4, "upper_mark_eV": -12.7}, "As 4s": {"electrons_per_atom": 1.8, "centre_eV": -9.41, "lower_mark_eV": -9.8, "upper_mark_eV": -8.7}, "As 4p": {"electrons_per_atom": 5.0, "centre_eV": -1.32, "lower_mark_eV": -2.8, "upper_mark_eV": -0.6}}, "shares_within_0.3_eV_of_the_valence_band_top_percent": {"As 4p": 84, "Sr 4d": 7, "Ba 5d": 5, "the rest": 4}, "shares_within_0.3_eV_of_the_conduction_band_bottom_percent": {"Ba 5d": 54, "Sr 4d": 27, "As 4p": 5, "As 4s": 1, "the rest": 12}, "shares_of_the_highest_filled_state_percent": {"As 4p": 88, "Sr 4d": 6, "Ba 5d": 2, "the rest": 4}, "shares_of_the_lowest_empty_state_percent": {"Ba 5d": 54, "Sr 4d": 31, "As 4p": 2, "As 4s": 1, "the rest": 12}}, "ground_state": {"method": "r²SCAN+rVV10", "program": "our DFT code", "energy_above_hull_meV_per_atom": 0, "magnetic_order": "none"}, "notes_on_the_results": {"notes": ["The highest energy at which Ba 5p holds most of the states is −12.95 eV, and the next band begins 2.80 eV above that."]}, "run_times": {"this_property": ["Our DFT code, r²SCAN+rVV10 single point with density of states, 2 runs (10 atoms, 144 k-points, 1,352-point k-mesh for the density of states): 62 to 79 s each on 16 vCPUs (AMD EPYC).", "Of these, the runs added for the analysis of the shells (methods run: r²SCAN+rVV10) used 17 vCPU-minutes.", "Of these, the runs added for the analysis of the band edges (methods run: r²SCAN+rVV10) used 21 vCPU-minutes.", "A calculation may also rest on runs that weren't added for it."]}}